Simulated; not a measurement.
{"formula": "Rb2TcBr5Cl", "space_group": "I4mm", "property": "magnetocrystalline anisotropy and orbital moments", "method": {"name": "r²SCAN with spin–orbit coupling, in the projected form, by second variation", "program": "dft", "known_error": "On insulators with first-row d³ or high-spin d⁵ ions in our tests, it missed the measured anisotropy by up to 0.35 meV per magnetic atom. On eight of those in the DFT code, second variation missed by up to 0.13 meV, which was half of that crystal's measured value, and gave the wrong sign for one with a tiny anisotropy. r²SCAN has no unique form for spins that can tilt. On 60 random magnets with small cells, in the DFT code but with older PAW data and coarser k-meshes, the spin–orbit part in its multicollinear form, which we trust less, differed from the projected form's by a median of 21%, and had the other sign for 6. In the projected form, second variation came within 10% of self-consistent runs for 56 of the 58 of those that had both."}, "notes": ["In the calculated order, spins are opposed in half of the Tc–Tc pairs at 7.30 Å and in all at 7.32 Å. The real crystal's pattern can be another.", "With 4d and 5d ions we have set three insulators against measurements, whose sizes are uncertain by a factor of two or three. For SrRu₂O₆ and NaOsO₃ r²SCAN gave the measured easy axis, but a smaller size, by up to about five times, or fifteen with canting left out. For (NH₄)₂ReF₆, with rubidium standing in for its ammonium, it gave about twice the size that a powder's susceptibility suggests, and the other sign.", "The anisotropy is for 0 K, and includes the dipolar energy. We haven't tested the orbital moments against measurements.", "An element's sites are numbered as they come in the structure.", "The remaining notes are on the crystal's structure and ground state.", "Without a U, the gap in r²SCAN+rVV10 of a compound with moments on an open d shell can be several times too narrow.", "r²SCAN+rVV10 can choose the wrong magnetic order, or give one to a crystal that really has none."], "values": {"anisotropy_constant_MJ_per_m3": 0.35, "anisotropy_energy_meV_per_magnetic_atom": 0.59, "easy_axis": "c", "direction_is_clear_of_the_known_error": true, "orbital_moments_μB": {"spins along c": {"Tc": 0.034, "Br1": 0.006, "Br2": 0.002, "Cl": 0.0}, "spins along [1 −1 0]": {"Tc": 0.015, "Br1": 0.004, "Br2": 0.004, "Cl": 0.004}}}, "structure": {"cell": {"a": 7.319, "c": 10.292}, "sites": [["Rb", "4b", 0, 0.5, 0], ["Tc", "2a", 0, 0, 0.2486], ["Br", "2a", 0, 0, 0.4925], ["Br", "8c", 0.2434, 0.2434, 0.25], ["Cl", "2a", 0, 0, 0.0186]], "relaxed_in": "r²SCAN+rVV10", "starting_structure": "a calculated one from the Alexandria database"}, "ground_state": {"method": "r²SCAN+rVV10", "program": "dft", "energy_above_hull_meV_per_atom": 3, "magnetic_order": "antiferromagnetic"}, "notes_on_the_results": {"notes": ["Spin–orbit coupling is added to the collinear state by second variation. In r²SCAN the spin moments within atomic spheres are Tc ±2.09, Br1 ±0.03, Cl ±0.05 μB. Without spin–orbit coupling, and on a rough k-mesh, the gap is about 1.9 eV.", "The easiest direction is c. Spins along [1 −1 0] cost 0.59 meV per magnetic atom more, and along [110], the hardest, 0.60. The barrier between the first two is K = 0.345 MJ/m³. The order has less symmetry than the crystal, and this is for the domain whose spins are reversed by the shortest step along [1 −1 1] and kept by that along [111].", "In meV per magnetic atom, the energy along [1 −1 0] less that along c is made of +0.59 from spin–orbit coupling in second variation and +0.01 from the dipolar fields between the atoms (without a sample's shape). Half the change in each element's spin–orbit energy is Rb +0.00, Tc +0.07, Br +0.61, Cl −0.12. That splits what two elements cause together equally between them, and would add up to the first part if second order were exact.", "Orbital moments are means over a site's atoms, projected on orthogonalised (Löwdin) atomic orbitals, in second variation, and positive where parallel to the atom's spin.", "The dipolar part is summed over the spin density of the run without spin–orbit coupling. It leaves out each atom's field on itself, taking an atom to be all the points that lie nearest to it.", "In its projected form, r²SCAN sees the spin density only along the direction that is being tested, so a tilt of the spins away from that direction has no exchange field.", "The finest k-mesh has 256 points, with a smearing of 0.05 eV. The directions are compared by their free energies at that smearing. The PAW data and the cutoff, of 528 eV, are the defaults of the DFT code."]}, "run_times": {"this_property": ["r²SCAN single point (18 atoms, 32 k-points, spin-polarised): 64 s on 4 vCPUs (Intel Xeon).", "NumPy and SciPy, dipolar sum over the spin density: 34 s on 4 vCPUs (Intel Xeon).", "r²SCAN single point with force-theorem magnetic anisotropy, continued from the converged state, 2 runs (18 atoms, 32 k-points, spin-polarised): 2.1 min and 5.1 min (256-point k-mesh for the non-self-consistent bands) on 4 vCPUs (Intel Xeon).", "Together these used 35 vCPU-minutes."]}}